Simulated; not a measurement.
{"formula": "Ga2Al4O9", "space_group": "P-3c1", "property": "vacancy", "of": {"defect": "Al vacancy", "site": ["Al", "4d", "1/3", "2/3", 0.3142], "charge": 0}, "method": {"name": "r²SCAN supercell, relaxed in a fixed cell", "program": "dft", "known_error": "In 25 pure metals the vacancy's energy was 0.3 eV from the measured one on average and up to 1.1 eV off, and five vacancies other than O's in compounds with a gap were 0.2 to 1.1 eV too low; no alloy or metallic compound was checked, and of magnetic compounds only two oxides, whose O vacancies were 0.3 and 0.9 eV too high."}, "notes": ["It is in a supercell of 120 atoms that repeats every 9.7 Å.", "In the compound the chemical potential of Al is at most its element's, and wherever it is lower, the vacancy costs less by as much.", "Only the neutral defect was calculated, though in a crystal with a gap a charged one may cost less.", "An element's sites are numbered in the order in which the structure lists them.", "The remaining notes are on the crystal's structure and ground state.", "The gap in r²SCAN is typically 20 to 30% too narrow, by our tests."], "caution": "Some of these results are doubtful; see the notes after them.", "values": {"formation_energy_with_its_atom_put_in_its_element_eV": 12.93, "the_same_with_no_atom_moved_eV": 14.23, "element_as": "fcc Al (space group Fm-3m)", "change_of_net_moment_muB": 3.0}, "structure": {"cell": {"a": 4.835, "c": 13.152}, "sites": [["Ga", "4c", 0, 0, 0.1448], ["Al", "4d", "1/3", "2/3", 0.018], ["Al", "4d", "1/3", "2/3", 0.3142], ["O", "6f", 0.3159, 0, 0.25], ["O", "12g", 0.0275, 0.3713, 0.918]], "relaxed_in": "r²SCAN", "starting_structure": "a calculated one from the Alexandria database"}, "ground_state": {"method": "r²SCAN", "program": "dft", "energy_above_hull_meV_per_atom": 14, "magnetic_order": "none"}, "notes_on_the_results": {"notes": ["Of the sites that DFT relaxed, the cheapest is Al2.", "Relaxing moves the nearest atoms: 6 O by 0.17 Å outwards on average.", "The crystal's gap in r²SCAN is 5.56 eV, and the vacancy leaves 3.0 empty states in it, about 0.7 eV above the valence band (from 0.4 to 0.9 eV in this cell). Its filled levels lie up to about 0.3 eV above the valence band.", "Many real oxides, nitrides and halides trap a hole on one or two anions beside a cation's vacancy, and a functional without exact exchange tends to spread it. So such a vacancy's empty levels may lie much deeper in the gap, and nothing here shows that it is a shallow acceptor.", "A learned potential (PET-OMat) gave DFT its first guesses. It also pushed the atoms around this vacancy to look for other minima, and the lowest that it reached in that way led DFT to a higher form. 12 further starting structures for DFT had a new bond between two of the vacancy's anions, or one anion moved into the empty site. Those gave no clearly lower form. Also relaxed: Al1 from its first guess, 0.18 eV higher (its largest move is O's 0.21 Å and its highest filled level lies about 0.4 eV above the valence band); Al2 from a pushed guess, 0.24 eV higher (its largest move is O's 0.81 Å, its shortest new contact is O–O at 1.49 Å and its highest filled level lies about 0.6 eV above the valence band); Al2 from a starting structure with an anion in the empty site, 0.35 eV higher (its largest move is O's 1.64 Å, its shortest new contact is O–O at 1.38 Å and its highest filled level lies about 1.1 eV above the valence band); Al1 from a pushed guess, 0.48 eV higher; Al1 from a starting structure with bonded anions, 0.84 eV higher; Al1 from a starting structure with bonded anions, 1.15 eV higher; Al2 from a starting structure with bonded anions, 1.20 eV higher; Al2 from a starting structure with bonded anions, 1.48 eV higher; Al1 from a starting structure with bonded anions, 1.54 eV higher; Al2 from a starting structure with an anion in the empty site, 1.54 eV higher."]}, "run_times": {"this_property": ["The learned potential PET-OMat, relaxations of a supercell with a vacancy (119 atoms, 2 defect positions): 48 s on 16 vCPUs (Intel Xeon).", "r²SCAN relaxation in a fixed cell, 33 runs (9 k-points): from 27 s (120 atoms, 5 steps) to 3.4 min (119 atoms, spin-polarised, 7 steps) on 16 vCPUs (AMD EPYC), summing to 54 min.", "r²SCAN single point, 39 runs (119 atoms, spin-polarised): from 34 s to 1.8 min (both of those: 9 k-points) on 16 vCPUs, summing to 40 min.", "r²SCAN single point (30 atoms, 72 k-points): 12 s on 4 vCPUs (AMD EPYC).", "r²SCAN single point (30 atoms, 36 k-points): 9 s on 4 vCPUs (Intel Xeon 6975P-C).", "Together these used 25 vCPU-hours.", "Its runs, timed or not, include those on the perfect crystal, but not any shared ones behind its element's energy."]}}